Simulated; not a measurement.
{"material": "amorphous SiO₂/largely crystalline HfO₂ with an oxide layer of 50% Sm and 50% Sr", "family": "dipole layers between amorphous silica and largely crystalline hafnia", "design": {"dopant": "Sm", "codopant": "Sr", "share": 50}, "added_cations_1e14_per_cm2": {"Sm": 3.63, "Sr": 3.63}, "method": "Learned potentials made this structure. NEP89 quenched the two films, and PET-MAD relaxed them, and then, with every mass set to 25 u, melted the middle of the stack at 5000 K, held it at 3200 K for 4.5 ps, cooled it to 1400 K in 9 ps and then to 100 K, and relaxed it. r²SCAN in our DFT code at 500 eV (PAW, Γ point, dipole correction) then relaxed it for up to 12 steps, towards 0.12 eV/Å. Atoms tagged 0 stayed where the potentials put them, and those tagged 2 moved as one body. The undoped stacks' and crystalline oxides' values were calculated beforehand in our DFT code, with the same PAW files. A threshold shift is the vacuum step of a blank, which is the same stack with a layer of HfO₂, less this stack's. The learned potential is poor for open 4f shells, so it melted Y in place of Sm, and only the DFT relaxation tells the two apart. There Sm is trivalent, with its 4f electrons held in the core, so their levels are left out of the gap.", "check_against_measurements": "This method missed its check: for six elements, differences between mean shifts were 0.32 V off, where 0.25 was allowed and predicting no change gives 0.44. That supports a large change's direction, and not its size. The other quantities are unchecked. No measured shift was compared for Sm. Measured with Sr alone, in other stacks: the most negative of five caps of unknown dose (Kirsch et al., Applied Physics Letters, 2008), whose shifts were 0.25 to 0.6 V in size (Sivasubramani et al., VLSI Symposium 2007).", "limits": "There is no silicon channel, gate metal or fixed charge, and the layer was put at the interface by hand. The potentials have no explicit long-range electrostatics. PET-MAD's energies favour large dipoles more than r²SCAN's do, so it probably exaggerates differences between layers. The slab's free faces can set its gap. The melt's height is fixed by an assumed volume for each oxide, which the added thickness mostly repeats.", "note": "This is one small glass. Its step scatters from glass to glass by 0.6 to 1.2 V, depending on the layer, so only the mean of many is a prediction. A state's shares are as our DFT code divides it among the atoms, and another division would give other shares.", "caution": "Some of these results are doubtful; see the notes after them.", "zero_of_the_shifts": "The blank only adds HfO₂ to HfO₂, which should shift nothing, yet its vacuum step lies 0.26 ± 0.05 V from that of the stack with no layer, for an unknown cause. So the zero of these shifts is unsure by about that much, and those from the blank were mostly more negative than the measured ones.", "threshold_shift_of_all_cells_V": {"mean": -0.923, "standard_error": 0.067, "cells": 128, "mean_from_the_stack_with_no_layer": -0.659}, "r2SCAN": {"vacuum_step_hafnia_less_silica_eV": -1.475, "slab_gap_eV": 3.947, "highest_filled_state_shares": {"O": 0.94, "Si": 0.04, "Hf": 0.0, "Sm": 0.0, "Sr": 0.01}, "lowest_empty_state_shares": {"O": 0.42, "Si": 0.0, "Hf": 0.58, "Sm": 0.0, "Sr": 0.0}, "threshold_shift_V": -0.301, "largest_force_left_eV_per_angstrom": 0.048, "dopants": {"Sm": {"effective_coordination_number": 5.26, "oxygen_bond_angstrom": 2.303, "share_of_its_oxygens_on_Si": 0.62, "share_of_its_oxygens_on_Hf": 0.38}, "Sr": {"effective_coordination_number": 5.26, "oxygen_bond_angstrom": 2.517, "share_of_its_oxygens_on_Si": 0.79, "share_of_its_oxygens_on_Hf": 0.38}}, "Si_O_Si_bridges": 40, "oxygens_on_one_Si": 16, "O_O_bonds": 0}, "structure_from_the_learned_potentials": {"cell_angstrom": [10.5, 10.5, 30.0], "elements": "O O Si O Si Si Si O O O O Si O O O O O O O Si O Si O Si O Si Si O O Si O Si O O O O O Si O O Si O Si Si O O Si O O O O Si Si O O O Si O Si O O O O O O O O Si O Si Si O O O O O Hf O O Hf Hf Hf O O Hf O O O O O Hf O O Hf Hf Hf Hf O O O O O Hf O Hf O O O Hf O O O O O O O Hf Hf Hf Hf Hf O Hf Hf O O O O O O Hf O O Hf O O O Hf O O Hf O O O O Sm Sm O Sm O O O O Sr O Sr Sm O O Sr O Sr", "tags": "101011100100100101101010100100100100001110111010000001001110011101100010112121111111211222211212121111211221211222221111112121111111211112211111111111111111111111", "positions_angstrom": [[3.45, 1.523, 10.234], [4.858, 1.587, 7.798], [5.116, 7.044, 9.636], [4.294, 5.002, 6.876], [9.73, 1.548, 13.676], [2.362, 1.219, 11.484], [1.687, 6.4, 14.021], [9.667, 4.363, 6.28], [8.791, 8.791, 8.424], [1.559, 10.407, 11.277], [9.619, 6.216, 7.944], [8.195, 3.984, 6.901], [4.436, 6.408, 10.952], [8.882, 0.385, 5.329], [7.023, 5.058, 6.545], [8.142, 5.314, 10.577], [2.601, 3.229, 6.065], [5.008, 9.742, 11.942], [8.376, 2.712, 10.824], [2.325, 1.642, 6.165], [0.734, 6.587, 15.33], [7.65, 1.052, 6.175], [3.9, 9.685, 14.209], [9.894, 7.629, 8.68], [4.574, 2.776, 17.227], [5.708, 5.776, 7.133], [1.197, 8.036, 6.404], [9.278, 6.467, 12.683], [0.794, 8.129, 8.002], [0.125, 5.529, 6.85], [5.962, 8.386, 9.993], [8.999, 10.402, 8.43], [2.305, 1.253, 7.768], [1.509, 4.838, 13.448], [0.942, 1.291, 5.423], [7.701, 0.554, 7.727], [5.988, 5.991, 8.721], [3.509, 1.893, 8.675], [6.886, 0.39, 10.695], [7.608, 8.707, 12.03], [0.703, 3.855, 12.421], [0.524, 9.231, 5.552], [6.46, 9.387, 11.186], [4.651, 0.271, 13.213], [10.074, 3.113, 13.339], [8.339, 3.732, 8.498], [3.028, 2.327, 17.0], [3.242, 3.494, 8.685], [4.696, 9.592, 7.241], [5.389, 7.23, 6.471], [7.774, 2.646, 6.122], [4.857, 0.524, 6.54], [4.173, 8.086, 7.149], [6.072, 3.648, 10.119], [3.883, 7.493, 8.643], [3.593, 0.827, 5.556], [7.617, 3.885, 9.965], [8.842, 0.858, 12.484], [9.493, 5.943, 11.202], [1.544, 5.079, 7.51], [6.196, 0.616, 5.642], [5.801, 1.197, 13.719], [1.681, 2.75, 11.703], [9.987, 7.256, 10.271], [0.556, 6.672, 5.784], [9.308, 0.385, 9.94], [0.145, 4.772, 11.209], [10.387, 0.167, 5.909], [2.803, 8.039, 6.288], [2.924, 4.26, 7.28], [8.294, 1.137, 10.985], [10.269, 0.291, 7.52], [5.052, 2.716, 21.049], [8.485, 1.093, 21.851], [6.099, 4.509, 22.847], [7.332, 9.942, 20.222], [1.824, 6.255, 23.824], [5.116, 6.254, 21.327], [8.886, 1.491, 15.085], [1.891, 6.267, 19.901], [6.494, 9.868, 18.19], [5.741, 2.767, 18.95], [8.698, 10.063, 18.1], [8.442, 8.07, 21.831], [9.51, 1.007, 23.602], [7.537, 2.852, 20.229], [0.526, 4.718, 20.248], [6.098, 1.008, 22.854], [8.296, 2.756, 23.948], [3.154, 8.007, 23.785], [6.987, 6.261, 22.229], [3.398, 1.243, 12.76], [2.974, 0.707, 17.132], [1.825, 9.752, 23.827], [4.118, 7.978, 21.958], [6.988, 2.758, 22.229], [1.65, 2.893, 20.048], [8.294, 6.251, 23.944], [1.396, 9.274, 18.53], [7.128, 7.932, 18.646], [0.394, 7.612, 20.407], [9.545, 7.424, 17.861], [9.511, 4.507, 23.589], [2.39, 0.913, 20.238], [0.848, 7.912, 16.968], [3.15, 1.005, 23.775], [0.073, 2.749, 22.886], [6.794, 10.154, 16.222], [6.988, 9.759, 22.232], [8.479, 4.457, 21.9], [2.66, 6.262, 21.975], [8.293, 9.753, 23.955], [0.072, 6.254, 22.888], [0.072, 9.753, 22.897], [6.097, 8.009, 22.856], [0.785, 4.502, 24.662], [4.064, 4.552, 21.916], [3.965, 0.95, 21.853], [8.845, 10.122, 15.981], [9.083, 4.355, 19.861], [7.506, 6.116, 17.797], [0.32, 9.714, 16.153], [9.51, 8.007, 23.598], [8.89, 8.248, 19.661], [3.152, 4.509, 23.774], [4.968, 8.622, 17.66], [4.9, 0.462, 18.952], [2.59, 9.696, 22.034], [7.154, 1.582, 18.171], [5.543, 7.545, 13.658], [8.657, 1.033, 19.68], [4.982, 9.753, 21.474], [0.784, 1.007, 24.671], [1.253, 9.465, 20.472], [8.127, 6.166, 20.091], [8.833, 8.828, 14.584], [10.162, 2.403, 19.644], [1.823, 2.754, 23.822], [0.783, 8.001, 24.669], [6.812, 6.552, 16.004], [3.41, 9.62, 18.285], [6.295, 4.582, 18.42], [3.096, 4.505, 20.097], [2.627, 2.803, 21.964], [2.744, 8.649, 16.446], [2.075, 0.146, 15.182], [4.705, 7.748, 15.637], [2.294, 2.538, 15.589], [3.775, 7.846, 12.542], [9.013, 4.674, 17.88], [9.919, 10.05, 20.28], [1.719, 6.297, 17.962], [2.053, 3.02, 18.114], [6.501, 2.096, 15.678], [0.522, 0.634, 13.772], [10.222, 9.081, 12.241], [7.63, 7.294, 13.839], [3.106, 8.118, 20.063], [1.563, 7.52, 12.862], [4.161, 3.953, 11.217], [3.263, 6.515, 14.422], [0.634, 4.381, 16.502]]}, "structure_after_r2SCAN": {"cell_angstrom": [10.5, 10.5, 30.0], "elements": "O O Si O Si Si Si O O O O Si O O O O O O O Si O Si O Si O Si Si O O Si O Si O O O O O Si O O Si O Si Si O O Si O O O O Si Si O O O Si O Si O O O O O O O O Si O Si Si O O O O O Hf O O Hf Hf Hf O O Hf O O O O O Hf O O Hf Hf Hf Hf O O O O O Hf O Hf O O O Hf O O O O O O O Hf Hf Hf Hf Hf O Hf Hf O O O O O O Hf O O Hf O O O Hf O O Hf O O O O Sm Sm O Sm O O O O Sr O Sr Sm O O Sr O Sr", "tags": "101011100100100101101010100100100100001110111010000001001110011101100010112121111111211222211212121111211221211222221111112121111111211112211111111111111111111111", "positions_angstrom": [[3.472, 1.51, 10.236], [4.858, 1.587, 7.798], [5.096, 7.006, 9.644], [4.294, 5.002, 6.876], [9.787, 1.52, 13.69], [2.459, 1.167, 11.541], [1.742, 6.339, 14.113], [9.667, 4.363, 6.28], [8.791, 8.791, 8.424], [1.724, 10.305, 11.375], [9.619, 6.216, 7.944], [8.195, 3.984, 6.901], [4.403, 6.32, 10.923], [8.882, 0.385, 5.329], [7.023, 5.058, 6.545], [8.202, 5.282, 10.594], [2.601, 3.229, 6.065], [5.149, 9.739, 12.024], [8.387, 2.681, 10.831], [2.325, 1.642, 6.165], [0.85, 6.501, 15.472], [7.65, 1.052, 6.175], [4.102, 9.677, 14.298], [9.894, 7.629, 8.68], [4.796, 2.742, 17.376], [5.708, 5.776, 7.133], [1.197, 8.036, 6.404], [9.438, 6.396, 12.673], [0.794, 8.129, 8.002], [0.125, 5.529, 6.85], [5.942, 8.322, 10.083], [8.999, 10.402, 8.43], [2.305, 1.253, 7.768], [1.538, 4.816, 13.45], [0.942, 1.291, 5.423], [7.701, 0.554, 7.727], [5.988, 5.991, 8.721], [3.509, 1.893, 8.675], [6.965, 0.321, 10.687], [7.717, 8.651, 12.036], [0.749, 3.818, 12.425], [0.524, 9.231, 5.552], [6.548, 9.33, 11.222], [4.797, 0.267, 13.276], [10.096, 3.085, 13.321], [8.339, 3.732, 8.498], [3.256, 2.29, 17.129], [3.242, 3.494, 8.685], [4.696, 9.592, 7.241], [5.389, 7.23, 6.471], [7.774, 2.646, 6.122], [4.857, 0.524, 6.54], [4.173, 8.086, 7.149], [6.096, 3.654, 10.134], [3.883, 7.493, 8.643], [3.593, 0.827, 5.556], [7.643, 3.866, 9.976], [8.909, 0.825, 12.492], [9.58, 5.891, 11.177], [1.544, 5.079, 7.51], [6.196, 0.616, 5.642], [5.928, 1.221, 13.774], [1.742, 2.682, 11.766], [10.041, 7.224, 10.261], [0.556, 6.672, 5.784], [9.365, 0.387, 9.931], [0.222, 4.702, 11.166], [10.387, 0.167, 5.909], [2.803, 8.039, 6.288], [2.924, 4.26, 7.28], [8.346, 1.105, 10.996], [10.269, 0.291, 7.52], [5.312, 2.635, 21.195], [8.76, 1.007, 21.98], [6.368, 4.425, 22.976], [7.572, 9.882, 20.35], [2.093, 6.171, 23.953], [5.381, 6.173, 21.461], [8.985, 1.445, 15.125], [2.155, 6.19, 20.028], [6.715, 9.792, 18.325], [5.988, 2.671, 19.092], [8.916, 9.969, 18.203], [8.704, 7.996, 21.964], [9.778, 0.922, 23.731], [7.788, 2.754, 20.359], [0.783, 4.641, 20.373], [6.366, 0.924, 22.983], [8.564, 2.672, 24.077], [3.422, 7.923, 23.914], [7.256, 6.177, 22.358], [3.522, 1.211, 12.8], [3.216, 0.67, 17.228], [2.093, 9.668, 23.956], [4.38, 7.896, 22.089], [7.256, 2.673, 22.358], [1.898, 2.811, 20.198], [8.562, 6.166, 24.073], [1.615, 9.214, 18.662], [7.348, 7.85, 18.795], [0.647, 7.524, 20.537], [9.768, 7.313, 18.017], [9.78, 4.423, 23.718], [2.659, 0.816, 20.355], [1.046, 7.864, 17.104], [3.418, 0.92, 23.904], [0.341, 2.664, 23.014], [6.98, 10.082, 16.346], [7.256, 9.674, 22.361], [8.747, 4.358, 22.034], [2.925, 6.179, 22.104], [8.561, 9.668, 24.084], [0.34, 6.17, 23.017], [0.34, 9.668, 23.026], [6.365, 7.924, 22.985], [1.053, 4.418, 24.791], [4.33, 4.469, 22.047], [4.232, 0.862, 21.98], [9.011, 10.09, 16.053], [9.339, 4.258, 20.004], [7.733, 6.031, 17.957], [0.466, 9.632, 16.267], [9.778, 7.923, 23.726], [9.129, 8.168, 19.79], [3.42, 4.424, 23.903], [5.163, 8.581, 17.812], [5.139, 0.425, 19.092], [2.853, 9.613, 22.168], [7.394, 1.508, 18.279], [5.644, 7.415, 13.695], [8.911, 0.941, 19.789], [5.249, 9.666, 21.609], [1.052, 0.923, 24.8], [1.491, 9.375, 20.617], [8.368, 6.075, 20.25], [8.988, 8.846, 14.62], [10.415, 2.317, 19.795], [2.092, 2.669, 23.951], [1.052, 7.917, 24.798], [7.031, 6.447, 16.156], [3.618, 9.601, 18.407], [6.543, 4.497, 18.582], [3.355, 4.42, 20.228], [2.888, 2.71, 22.098], [2.91, 8.609, 16.562], [2.226, 0.126, 15.234], [4.85, 7.6, 15.755], [2.517, 2.548, 15.728], [3.82, 7.822, 12.555], [9.25, 4.59, 18.037], [10.159, 9.957, 20.396], [1.962, 6.241, 18.091], [2.277, 2.934, 18.266], [6.634, 2.001, 15.787], [0.593, 0.631, 13.808], [10.305, 9.046, 12.281], [7.791, 7.193, 13.925], [3.342, 8.042, 20.198], [1.592, 7.531, 13.034], [4.18, 3.912, 11.238], [3.327, 6.411, 14.475], [0.865, 4.349, 16.712]]}, "notes_on_the_results": {"known_limit": "Where our DFT code holds a lanthanide's 4f shell in the core, it uses pslibrary's PAW files with an added f projector. That projector was set by agreement with VASP, so a repeat in VASP isn't wholly independent. "}, "run_times": ["melt and quench of 2 cells with the learned potential PET-MAD, 64 runs (162 atoms): 2,085 to 5,682 s each on 4 vCPUs (AMD EPYC, Intel Xeon).", "r²SCAN relaxation in our DFT code, 128 runs (162 atoms): 158 to 825 s each on 16 vCPUs (AMD EPYC, Intel Xeon).", "HSE06 single point in our DFT code, 4 runs (162 atoms): 717 to 1,024 s each on 16 vCPUs (Intel Xeon)."]}